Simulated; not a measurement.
{"material": "amorphous Si₅₉Zn₂₂Al₁₉ oxide", "family": "silicate glasses and oxynitrides", "design": {"base": "Si", "second": "Al", "second_percent": 19, "third": "Zn", "third_percent": 22, "fourth": null, "fourth_percent": 0, "nitrogen": 0}, "nominal_atomic_percent": {"Al": 7.08, "O": 62.76, "Si": 21.97, "Zn": 8.19}, "method": "One cell of this glass, which learned potentials quenched from the melt and DFT then relaxed. One cell's values scatter about the glass's. Springs kept the hot anions from pairing. So fast a quench leaves more disorder than a real glass has, and the composition may really crystallise or unmix. VASP then calculated the cells in r²SCAN+rVV10 at one k-point, without spin. A cell counts as relaxed if no force is over 0.15 eV/Å. A learned potential proposes how the ions follow a strain or a field, and directions in which it slides are pinned. That can leave one cell's modulus a fifth too high. The moduli are Voigt's averages, an upper bound. Neighbours are counted within 1.32 times the cation's usual distance to its three nearest anions, and their means are over the cations. The mean bond length averages each kind of bond's median. The formation energy is from the elements' crystals and molecules, whose runs had their own cutoff and k-meshes, with no correction. The electrons' responses are plain r²SCAN's. The spectrum is of independent electrons on a finer mesh, with the empty bands raised by HSE06's shift. Tauc's line is fitted where α is 30,000 to 200,000 per cm, and no gap is given where it ends well below the cells' lowest transitions. The index is at 633 nm, from ε∞ in a finite field, with that spectrum's dispersion.", "check_against_measurements": {"summary": "Against measurements on dense films and bulk glasses of oxides and oxynitrides, this method's mean error, and its root-mean-square error in a change, were: density 1% low and 5% (45 cases); Young's modulus 18% low and 21% (29 cases); index 1% high and 3% (34 cases); dielectric constant κ 3% low and 37% (76 cases); Tauc gap 13% low and 23% (31 cases, and 1 with no value). Over amorphous materials of all sorts, they were 1% high and 2% for 50 bond lengths, and 1% high and 13% for 53 coordination numbers. No formation energy or thermal conductivity was compared.", "properties": {"density": {"bar": "met", "least_change_taken_as_resolved": "12%"}, "Young's modulus": {"bar": "missed, with an error in a change of 21% (23% among films), against a bar of 11% and 64% for predicting no change", "least_change_taken_as_resolved": "26%"}, "refractive index": {"bar": "missed, with an error in a change of 4.1% among films, against a bar of 3.5% and 19% for predicting no change", "least_change_taken_as_resolved": "7%"}, "dielectric constant κ": {"bar": "missed, with an error in a change of 37% (45% among films), against a bar of 15% and 90% for predicting no change", "least_change_taken_as_resolved": "57%"}, "Tauc gap": {"bar": "missed, with an error in a change of 23%, against a bar of 9% and 39% for predicting no change", "least_change_taken_as_resolved": "26%"}, "mean bond length": {"bar": "missed, with an error in a change of 2.7% among films, against a bar of 2% and 22% for predicting no change", "least_change_taken_as_resolved": "4%"}, "mean coordination number": {"bar": "missed, with an error in a change of 13% (15% among films), against a bar of 10% and 69% for predicting no change", "least_change_taken_as_resolved": "17%"}}}, "atoms_in_the_cell": {"Al": 8, "O": 64, "Si": 22, "Zn": 8}, "density_g_per_cm3": 2.8, "youngs_modulus_gpa": 79.832, "mean_coordination": 4.026, "mean_bond_length_angstrom": 1.732, "formation_energy_ev_per_atom": -2.787, "bulk_modulus_gpa": 53.718, "shear_modulus_gpa": 31.874, "failures": [], "structure_from_the_learned_potential": {"cubic_cell_side_angstrom": 11.274, "positions_angstrom": {"Al": [[2.851, 2.13, 7.841], [1.627, 0.17, 2.338], [4.228, 4.112, 9.57], [3.295, 9.453, 2.482], [8.192, 4.872, 3.521], [0.617, 8.548, 3.567], [10.955, 6.122, 4.855], [10.129, 1.972, 9.092]], "O": [[11.229, 3.232, 8.606], [4.411, 2.082, 7.12], [0.229, 8.188, 8.403], [10.193, 8.952, 3.948], [1.191, 7.374, 10.678], [4.482, 5.693, 9.076], [8.27, 0.243, 3.981], [1.623, 1.664, 6.668], [2.611, 3.765, 8.566], [6.434, 4.645, 3.602], [2.134, 1.49, 3.426], [5.602, 2.938, 9.419], [7.33, 6.294, 6.849], [9.701, 10.57, 11.041], [9.372, 6.447, 8.609], [6.762, 10.017, 8.194], [7.39, 4.698, 8.94], [7.105, 9.1, 3.58], [10.881, 0.631, 8.102], [4.389, 2.097, 2.166], [11.033, 1.386, 10.528], [6.05, 7.085, 4.756], [5.779, 2.452, 4.912], [0.083, 0.269, 1.644], [10.396, 6.946, 6.356], [2.078, 3.391, 1.802], [2.855, 1.17, 9.296], [8.625, 3.552, 4.673], [10.196, 2.095, 6.11], [3.694, 4.09, 11.2], [2.918, 7.878, 8.745], [8.401, 2.237, 9.13], [5.817, 9.433, 5.806], [9.282, 6.311, 3.916], [8.18, 10.431, 1.649], [1.772, 9.923, 3.409], [3.746, 3.768, 3.951], [1.667, 9.838, 9.943], [7.259, 9.516, 10.65], [3.075, 10.922, 1.468], [0.986, 7.093, 4.376], [8.436, 9.774, 6.151], [9.247, 1.759, 1.018], [1.149, 4.395, 10.665], [9.143, 4.362, 7.047], [2.121, 5.88, 1.311], [5.857, 1.067, 0.212], [4.458, 8.851, 3.542], [4.093, 0.298, 5.219], [8.794, 4.222, 2.041], [7.474, 3.48, 11.216], [5.216, 4.861, 5.888], [0.677, 5.669, 8.277], [8.977, 8.078, 0.738], [4.775, 7.199, 7.02], [5.517, 8.0, 9.412], [11.062, 4.439, 5.193], [4.788, 10.395, 9.928], [6.559, 0.556, 6.333], [0.446, 7.929, 1.897], [0.24, 11.207, 5.505], [7.039, 2.273, 2.246], [2.936, 8.37, 1.13], [5.937, 0.043, 2.732]], "Si": [[7.225, 3.238, 9.645], [2.282, 4.446, 0.575], [8.545, 9.547, 0.335], [1.504, 8.32, 9.406], [6.942, 10.256, 6.625], [5.733, 1.345, 1.739], [8.199, 2.962, 1.266], [5.276, 4.0, 4.51], [1.067, 4.28, 9.048], [0.091, 1.096, 6.63], [5.12, 1.269, 5.94], [7.365, 10.59, 2.986], [5.824, 6.335, 6.176], [10.293, 0.637, 0.501], [6.085, 9.5, 9.567], [10.818, 6.794, 7.938], [3.093, 2.721, 2.867], [5.761, 8.639, 4.407], [8.297, 5.458, 7.88], [9.823, 3.632, 5.784], [4.384, 7.184, 8.598], [1.644, 7.373, 0.951]], "Zn": [[4.675, 1.116, 10.034], [9.063, 8.088, 5.422], [1.121, 0.341, 9.529], [3.288, 9.999, 11.024], [9.782, 10.672, 4.827], [9.624, 7.618, 2.38], [2.242, 0.391, 5.111], [7.582, 1.989, 4.234]]}}, "structure_relaxed_by_dft": {"cubic_cell_side_angstrom": 11.218, "positions_angstrom": {"Al": [[2.847, 2.131, 7.777], [1.596, 0.183, 2.33], [4.181, 4.129, 9.533], [3.307, 9.439, 2.473], [8.134, 4.86, 3.499], [0.647, 8.487, 3.546], [10.937, 6.091, 4.838], [10.065, 1.988, 9.035]], "O": [[11.188, 3.223, 8.526], [4.398, 2.001, 7.056], [0.222, 8.207, 8.353], [10.159, 8.868, 3.88], [1.247, 7.339, 10.596], [4.292, 5.784, 9.27], [8.264, 0.23, 3.962], [1.617, 1.642, 6.631], [2.618, 3.781, 8.479], [6.381, 4.622, 3.557], [2.088, 1.471, 3.452], [5.549, 2.972, 9.33], [7.305, 6.309, 6.798], [9.609, 10.543, 10.935], [9.333, 6.459, 8.577], [6.835, 10.088, 8.21], [7.32, 4.738, 8.897], [7.062, 9.044, 3.649], [10.808, 0.628, 8.071], [4.34, 2.064, 2.193], [10.959, 1.433, 10.487], [5.964, 7.005, 4.733], [5.732, 2.387, 4.829], [0.057, 0.248, 1.624], [10.349, 6.926, 6.307], [2.012, 3.361, 1.819], [2.83, 1.216, 9.259], [8.564, 3.553, 4.661], [10.13, 2.071, 6.068], [3.659, 3.912, 11.151], [2.912, 7.998, 8.661], [8.343, 2.27, 9.06], [5.792, 9.285, 5.907], [9.226, 6.291, 3.909], [8.217, 10.271, 1.697], [1.771, 9.882, 3.396], [3.697, 3.757, 3.955], [1.607, 9.846, 9.957], [7.159, 9.462, 10.677], [3.057, 10.902, 1.464], [1.036, 7.043, 4.359], [8.415, 9.652, 6.115], [9.153, 1.739, 1.018], [1.143, 4.38, 10.596], [9.097, 4.356, 7.029], [2.208, 5.839, 1.27], [5.824, 1.076, 0.204], [4.414, 8.824, 3.583], [4.084, 0.213, 5.145], [8.757, 4.216, 2.027], [7.401, 3.492, 11.158], [5.262, 4.74, 5.896], [0.688, 5.68, 8.218], [9.004, 7.994, 0.643], [4.663, 7.009, 6.999], [5.545, 8.006, 9.235], [11.023, 4.408, 5.177], [4.751, 10.374, 9.831], [6.554, 0.509, 6.226], [0.505, 7.865, 1.875], [0.242, 11.103, 5.501], [6.984, 2.271, 2.249], [2.985, 8.349, 1.115], [5.924, 0.002, 2.685]], "Si": [[7.165, 3.265, 9.583], [2.272, 4.379, 0.571], [8.516, 9.47, 0.315], [1.49, 8.348, 9.359], [6.95, 10.178, 6.617], [5.689, 1.335, 1.739], [8.131, 2.964, 1.259], [5.247, 3.947, 4.474], [1.073, 4.284, 8.975], [0.088, 1.078, 6.596], [5.099, 1.204, 5.86], [7.352, 10.507, 2.989], [5.785, 6.249, 6.154], [10.212, 0.642, 0.487], [6.074, 9.501, 9.508], [10.771, 6.806, 7.883], [3.038, 2.698, 2.884], [5.705, 8.577, 4.452], [8.262, 5.473, 7.845], [9.771, 3.617, 5.763], [4.322, 7.193, 8.571], [1.711, 7.328, 0.925]], "Zn": [[4.646, 1.16, 9.976], [8.918, 7.95, 5.293], [1.102, 0.397, 9.492], [3.28, 9.996, 10.958], [9.745, 10.548, 4.818], [9.636, 7.594, 2.311], [2.23, 0.26, 5.093], [7.574, 1.963, 4.23]]}}, "run_times": ["melt and quench on the learned potential PET-MAD-S 1.6 (with VASP's single points, to correct its pressure), 6 runs (97 to 102 atoms): 3,173 to 7,192 s each on 4 vCPUs (AMD EPYC, Intel Xeon).", "r²SCAN+rVV10 relaxation in VASP, 6 runs (97 to 102 atoms): 665 to 2,712 s each on 16 vCPUs (AMD EPYC).", "r²SCAN response to a field in VASP, 4 runs (97 to 102 atoms): 863 to 2,406 s each on 16 vCPUs (AMD EPYC, Intel Xeon).", "r²SCAN response to a field in VASP (again, by damped steps, as the Born charges had missed their sum rule), 3 runs (97 to 102 atoms): 1,910 to 2,730 s each on 16 vCPUs (AMD EPYC).", "r²SCAN+rVV10 force constants in VASP, 4 runs (97 to 102 atoms): 884 to 1,217 s each on 16 vCPUs (AMD EPYC).", "r²SCAN+rVV10 elastic constants in VASP, 6 runs (97 to 102 atoms): 1,546 to 3,375 s each on 16 vCPUs (AMD EPYC).", "HSE06 levels in VASP, 4 runs (97 to 102 atoms): 150 to 351 s each on 16 vCPUs (AMD EPYC).", "r²SCAN optical spectrum in VASP, 4 runs (97 to 102 atoms): 478 to 1,034 s each on 16 vCPUs (AMD EPYC, Intel Xeon)."]}